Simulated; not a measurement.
{"material": "amorphous Hf₅₇Ta₂₉Zr₁₄ oxide", "nominal_atomic_percent": {"Hf": 18.12, "O": 68.2, "Ta": 9.22, "Zr": 4.45}, "how_its_cells_were_made": "The learned potential PET-MAD-S 1.6 cooled 6 melts of about 100 atoms (starting temperature 4300 to 4500 K) at 95 to 98 K/ps, with its pressure corrected to DFT's, to 45% of their starting temperature, and then to 300 K in a few ps. VASP, in r²SCAN+rVV10 without spin, then relaxed each glass's atoms and volume at 0 K. Springs kept the hot anions from pairing. So fast a quench leaves more disorder than a real glass has, and the composition may really crystallise or unmix.", "cell": "Number 5 of 6. One cell's values scatter about the glass's.", "atoms_in_the_cell": {"Hf": 18, "O": 69, "Ta": 10, "Zr": 4}, "structure": {"method": "A learned potential's quench, last relaxed in r²SCAN+rVV10 by our DFT code.", "cubic_cell_side_angstrom": 11.026, "positions_angstrom": {"Hf": [[4.54, 4.63, 4.3], [10.18, 9.2, 8.84], [2.55, 5.11, 0.88], [3.23, 1.13, 0.91], [3.17, 1.57, 5.2], [4.68, 5.56, 8.88], [7.53, 5.57, 4.77], [10.14, 7.76, 5.32], [10.76, 0.51, 6.69], [6.33, 1.35, 3.7], [6.33, 3.23, 6.78], [2.56, 7.93, 5.36], [9.03, 2.58, 5.11], [5.22, 9.46, 4.06], [5.34, 6.61, 1.53], [0.94, 2.48, 2.82], [10.75, 2.75, 10.78], [8.0, 8.27, 2.35]], "O": [[1.48, 3.98, 6.39], [5.86, 3.32, 3.27], [4.61, 7.88, 5.26], [2.53, 3.28, 4.12], [4.57, 2.95, 5.69], [3.37, 0.58, 9.95], [0.3, 5.55, 8.41], [3.71, 3.1, 0.48], [8.95, 9.77, 1.55], [8.08, 4.04, 6.21], [4.82, 10.16, 8.33], [10.88, 3.5, 4.28], [4.67, 0.44, 4.53], [4.17, 4.84, 2.17], [0.63, 2.39, 8.98], [9.38, 4.16, 10.1], [10.82, 6.09, 4.03], [5.74, 3.84, 8.6], [11.02, 0.63, 3.0], [7.52, 7.31, 0.63], [4.28, 7.01, 7.66], [0.9, 10.52, 8.33], [8.33, 9.55, 9.77], [1.23, 4.69, 2.52], [6.77, 5.94, 9.4], [3.47, 7.35, 1.61], [9.27, 7.26, 9.24], [0.84, 8.86, 4.53], [1.28, 9.71, 1.73], [2.55, 0.98, 2.98], [3.02, 1.1, 7.18], [3.9, 10.15, 0.97], [9.4, 0.09, 8.24], [6.37, 4.9, 0.72], [9.17, 8.93, 4.0], [6.37, 0.06, 10.35], [1.34, 1.93, 0.86], [8.53, 6.46, 3.08], [9.49, 0.43, 5.21], [5.97, 8.3, 2.54], [3.04, 9.09, 9.73], [7.57, 2.14, 8.6], [5.58, 8.28, 10.56], [10.34, 8.94, 6.9], [3.09, 4.38, 8.58], [1.36, 6.65, 0.51], [10.31, 2.36, 6.65], [5.07, 1.4, 1.87], [6.16, 9.64, 5.83], [8.54, 4.15, 3.72], [6.69, 8.21, 8.08], [1.35, 0.48, 5.25], [5.81, 5.04, 5.87], [8.28, 1.7, 3.23], [1.06, 6.66, 5.94], [8.51, 6.84, 5.85], [9.33, 1.27, 10.76], [0.41, 8.33, 10.13], [2.95, 5.93, 4.51], [3.15, 9.42, 3.88], [6.76, 2.56, 0.2], [6.94, 10.48, 3.35], [3.01, 9.26, 6.85], [1.09, 4.39, 10.57], [4.07, 5.85, 10.72], [9.91, 5.89, 1.03], [7.07, 1.79, 5.54], [5.89, 5.97, 3.51], [10.3, 3.25, 1.73]], "Ta": [[5.17, 8.67, 7.09], [1.46, 10.35, 3.48], [9.95, 5.0, 2.65], [2.77, 10.66, 8.29], [1.27, 4.99, 4.78], [4.86, 9.97, 10.36], [5.42, 3.3, 1.35], [1.31, 4.02, 8.29], [8.09, 0.62, 9.58], [7.48, 7.71, 9.78]], "Zr": [[10.81, 6.22, 10.28], [7.39, 3.98, 9.98], [9.1, 10.89, 3.19], [2.19, 8.48, 0.44]]}}, "density": {"method": "The volume that VASP's r²SCAN+rVV10 gave after the learned potential's quench.", "known_error": "It was 4% from the measured density (root mean square) in 45 oxide glasses and dense films.", "g_per_cm3": 8.04}, "thermal_conductivity": {"method": "Calculated by the harmonic theory of Allen and Feldman, in r²SCAN+rVV10 without spin, by our plane-wave PAW DFT code. That relaxed the cell's atoms again at its volume, to 0.003 eV/Å, and found its force constants by perturbation theory, at 500 eV and Γ. They were interpolated to 4×4×4 wavevectors, with the long-ranged forces of the Born charges. A mode's diffusivity sums its couplings to the others by the heat flux, and we gave that sum's delta function a Gaussian's standard deviation of 1.1 meV, which is four spacings of the lower half of the modes. The modes have Bose–Einstein statistics, and the structure is frozen at every temperature. Anharmonicity, the long free paths of sound waves, any electrons' heat and a film's interfaces are left out.", "known_error": "It usually reads low, and it failed its check on films. For about 55 bulk oxide glasses at room temperature, it gave a median 0.8 of the measured value, and 0.65 to 1.1 for eight in ten. About a quarter of those were measured as diffusivities, which we multiplied by our own heat capacities. For 19 oxide and nitride films the median was 0.8 too, but that range was 0.5 to 1.6, and it predicted the changes between one laboratory's films no better than assuming none. In–Zn and In–Ga–Zn oxides read 0.45 to 0.75, and no oxide of Hf or Zr could be checked. Other temperatures are nearly unchecked, and the cold values can be much lower still, as Si₃N₄'s was at 100 K.", "at_300_k_w_per_m_k": 0.706, "along_x_y_and_z_at_300_k_w_per_m_k": [0.742, 0.733, 0.644], "by_temperature_w_per_m_k": {"100 K": 0.348, "150 K": 0.475, "200 K": 0.575, "250 K": 0.65, "300 K": 0.706, "400 K": 0.779, "500 K": 0.82, "600 K": 0.845}}, "dielectric_response": {"method": "Perturbation theory in r²SCAN+rVV10 by our DFT code, on a shifted 2×2×2 mesh, with the ions' part from the harmonic modes at Γ. One soft mode can dominate that part in a cell.", "known_error": "These weren't themselves checked against measurements. In 356 oxide cells both constants were a median 2% above those of a method in VASP, whose static constant erred by about 25% against measured oxides. That one was 1.6 to 1.8 times too high for five of nine films with much La or Zr, and only 0.4 to 0.6 of the four highest measured constants, those of Nb₂O₅, SrTa₂O₆, LaLuO₃ and a bismuth borate.", "electronic_dielectric_constant": 4.22, "static_dielectric_constant": 17.1, "mean_born_charges_e": {"Hf": 4.96, "O": -2.43, "Ta": 5.78, "Zr": 5.12}}, "run_times": ["r²SCAN+rVV10 relaxation, perturbation theory with a field and Allen–Feldman sums in our DFT code (101 atoms): 720 s on 16 vCPUs (AMD EPYC)."]}